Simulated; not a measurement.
{"formula": "Pd8BiP2", "space_group": "C2/m", "property": "orbital make-up of the electronic states", "method": {"name": "r²SCAN, with Löwdin's projections of the states", "program": "our DFT code", "known_error": "In our tests on 61 crystals, our DFT code and VASP agreed within 0.05 eV on a centre and 1 point on a share nine times in ten, but another choice of orbitals often changes a share by 10 to 60% of itself, and typically moves a centre by 0.1 eV, or by 0.3 for an early metal's d and 0.7 for a metal's p."}, "notes": ["Our DFT code projects the states on free atoms' orbitals, made orthogonal by Löwdin's method, and our own script averages over energy, so counts and shares are approximate.", "A shell's centre is the mean energy of the middle 80% of its filled states, over all its element's atoms, and its marks are the means around their 10% and 90% points. Its count includes its share of the bonds, so a formally empty shell has one too.", "Energies are from the Fermi level, and states are counted down to −12 eV, or −17 for Bi 6s, Bi 6p and P 3p. A shell may have gaps between its marks, so its centre is a mean and needn't be a level. Weight in a distant band can pull a mark far out, and the centre too.", "Densities of states are of both spins, and are converged to about 5%, except beside narrow peaks and in dips. Those at the Fermi level are averaged over about 0.1 eV, so beside a steep edge they take in its tail.", "The rest of the states lies in shells that aren't named, such as most elements' outer s, or in no orbital, as between the atoms. Most metals' empty p shells aren't projected on, so their neighbours' counts and shares take in part of that weight.", "These states are calculated without spin–orbit coupling, which would split Bi 6p."], "structure": {"cell": {"a": 7.406, "b": 10.892, "c": 4.443, "beta": 104.02}, "sites": [["Pd", "4g", 0, 0.254, 0], ["Pd", "4i", 0.3888, 0, 0.198], ["Pd", "8j", 0.1967, 0.1349, 0.5944], ["Bi", "2a", 0, 0, 0], ["P", "4h", 0, 0.3226, 0.5]], "relaxed_in": "r²SCAN", "starting_structure": "a calculated one from the Alexandria database"}, "values": {"filled_shells": {"Pd 4d": {"electrons_per_atom": 9.2, "centre_eV": -3.17, "lower_mark_eV": -5.4, "upper_mark_eV": -1.4}, "Bi 6s": {"electrons_per_atom": 1.7, "centre_eV": -11.49, "lower_mark_eV": -12.2, "upper_mark_eV": -4.0}, "Bi 6p": {"electrons_per_atom": 3.2, "centre_eV": -4.05, "lower_mark_eV": -5.9, "upper_mark_eV": -0.7}, "P 3p": {"electrons_per_atom": 3.5, "centre_eV": -5.51, "lower_mark_eV": -7.1, "upper_mark_eV": -1.1}}, "states_at_the_fermi_level_per_eV_per_atom": 0.38, "mean_states_per_eV_per_atom_in_ranges_from_the_fermi_level": {"−1.5 to 0 eV": 0.64, "−0.3 to 0 eV": 0.41, "0 to 0.3 eV": 0.38, "0 to 1.5 eV": 0.35}, "shares_at_the_fermi_level_percent": {"Pd 4d": 52, "P 3p": 18, "Bi 6p": 13, "Bi 6s": 2, "the rest": 15}, "states_at_the_fermi_level_per_eV_per_atom_of_its_element": {"Pd 4d": 0.27, "Bi 6s": 0.079, "Bi 6p": 0.53, "P 3p": 0.38}}, "ground_state": {"method": "r²SCAN", "program": "our DFT code", "energy_above_hull_meV_per_atom": 18, "magnetic_order": "none"}, "notes_on_the_results": {"notes": ["Within 1.5 eV of the Fermi level the density of states, per eV and atom and averaged over about 0.1 eV, is highest (1.42) at −1.40 eV. Within 1.5 eV of the Fermi level it is lowest (0.26) at +1.15 eV."]}, "run_times": {"this_property": ["Our DFT code, r²SCAN single point with density of states (11 atoms, 288 k-points, 1,815-point k-mesh for the density of states): 43 s on 16 vCPUs (AMD EPYC)."]}}